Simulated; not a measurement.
{"formula": "CaGeSe2", "space_group": "Pmn2_1", "property": "lattice thermal conductivity", "of": {"temperature_K": 300}, "method": {"name": "the phonons' Boltzmann equation with three-phonon, four-phonon and isotope scattering, and wave-like tunnelling between branches, on forces from r²SCAN+rVV10", "program": "The DFT code, phono3py 4.13 and FourPhonon 1.3, with our own scripts for the force constants", "known_error": "In our test of r²SCAN near 300 K on 7 crystals with such strongly damped phonons, it was typically a factor of 1.4 from the measured value, and mostly too low."}, "notes": ["The crystal is taken as perfectly ordered, and any mixing of its elements on one kind of site, as in a solid solution, would usually lower the conductivity, and greatly if their masses differ widely.", "The conductivity is a mean over directions, for the perfect lattice as it is at 0 K, whether or not that survives to this temperature.", "The force constants were fitted to the forces in 178 randomly displaced supercells, with Born charges found by perturbation theory with r²SCAN.", "The strongest bonds set the cubic forces' share, which says little of a loosely held atom.", "The carriers' medians are weighted by the heat that each mode carries, and that of the free path needn't be the product of the other two. These medians follow whichever modes still carry the heat, so more scattering can raise them.", "The carriers' speed along a direction is only its part that way, and the figures that name no direction are of the mean.", "Branches are counted from the lowest at each wavevector.", "The phonons' mesh has 1,275 wavevectors, and a listed mode's share of the heat is that of all its equivalent wavevectors together. The modes nearest Γ also stand for the longer waves that the mesh misses, so their shares, and those of the lowest frequencies, depend on the mesh. The four-phonon rates are sampled at random, so the lifetime and share of a mode that is scattered mostly that way can be far off.", "Tunnelling between branches is in the conductivity, and is left out of the shares of the heat and of the medians.", "An element's sites are numbered in the order in which the structure lists them.", "Wavevectors q are in the reciprocal axes of the conventional cell.", "The remaining notes are on the crystal's structure and ground state.", "The gap in r²SCAN+rVV10 is typically 20 to 30% too narrow, by our tests."], "caution": "Some of these results are doubtful; see the notes after them.", "structure": {"cell": {"a": 4.036, "b": 11.659, "c": 4.172}, "sites": [["Ca", "2a", 0, 0.128, 0], ["Ge", "2a", 0, 0.6216, 0.0272], ["Se", "2a", 0, 0.3819, 0.9362], ["Se", "2a", 0, 0.8717, 0.0017]], "relaxed_in": "r²SCAN+rVV10", "starting_structure": "a calculated one from the Open Quantum Materials Database"}, "values": {"conductivity_W_per_m_K": 1.6, "conductivity_by_axis_W_per_m_K": {"a": 2.1, "b": 0.83, "c": 1.9}, "isotopically_pure_conductivity_W_per_m_K": 1.6, "conductivity_in_100_nm_grains_W_per_m_K": 1.4, "conductivity_by_axis_within_one_100_nm_grain_W_per_m_K": {"a": 2.0, "b": 0.72, "c": 1.7}, "frequency_below_which_heat_is_carried_in_100_nm_grains_cm-1": {"50%": 97, "90%": 203}, "percent_of_heat_by_the_lowest_three_branches_in_100_nm_grains": 25, "lattice_thermal_diffusivity_mm2_per_s": 0.98, "isochoric_heat_capacity_MJ_per_m3_K": 1.62, "heat_carriers": {"median_free_path_nm": 3.6, "median_speed_km_per_s": 2.0, "median_lifetime_ps": 1.9, "percent_of_heat_capacity_that_carries_half_the_heat": 5.9}, "heat_carriers_along_the_best_direction": {"median_speed_km_per_s": 1.7, "median_lifetime_ps": 1.7, "percent_of_heat_capacity_that_carries_half_the_heat": 4.5}, "heat_carriers_along_the_worst_direction": {"median_speed_km_per_s": 1.6, "median_lifetime_ps": 3.0, "percent_of_heat_capacity_that_carries_half_the_heat": 0.35}, "frequency_below_which_heat_is_carried_cm-1": {"50%": 92, "90%": 199}, "percent_of_heat_by_frequency_cm-1": {"0 to 25": 16, "25 to 50": 13, "50 to 75": 8, "75 to 100": 21, "100 to 125": 14, "125 to 150": 10, "150 to 175": 4, "175 to 200": 4, "200 to 225": 6, "over 225": 4}, "percent_of_heat_by_branch": {"1": 11, "2": 10, "3": 10, "4": 4, "5": 3, "6": 4, "7 to 24": 57}, "modes_that_carry_the_most_heat": [{"branch": 3, "at": "q = (0, 0, 1/15)", "equivalent_wavevectors": 2, "frequency_cm-1": 22, "speed_km_per_s": 3.8, "lifetime_ps": 27, "percent_of_heat": 1.9}, {"branch": 3, "at": "q = (1/17, 0, 0)", "equivalent_wavevectors": 2, "frequency_cm-1": 22, "speed_km_per_s": 4.2, "lifetime_ps": 24, "percent_of_heat": 1.8}, {"branch": 1, "at": "q = (0, 1/5, 0)", "equivalent_wavevectors": 2, "frequency_cm-1": 12, "speed_km_per_s": 2.1, "lifetime_ps": 67, "percent_of_heat": 1.5}, {"branch": 2, "at": "q = (0, 1/5, 0)", "equivalent_wavevectors": 2, "frequency_cm-1": 12, "speed_km_per_s": 2.1, "lifetime_ps": 63, "percent_of_heat": 1.5}, {"branch": 1, "at": "q = (0, 0, 1/15)", "equivalent_wavevectors": 2, "frequency_cm-1": 12, "speed_km_per_s": 2.1, "lifetime_ps": 61, "percent_of_heat": 1.3}, {"branch": 2, "at": "q = (1/17, 0, 1/15)", "equivalent_wavevectors": 4, "frequency_cm-1": 16, "speed_km_per_s": 2.2, "lifetime_ps": 25, "percent_of_heat": 1.0}, {"branch": 1, "at": "q = (1/17, 0, 1/15)", "equivalent_wavevectors": 4, "frequency_cm-1": 14, "speed_km_per_s": 2.0, "lifetime_ps": 27, "percent_of_heat": 0.9}, {"branch": 2, "at": "q = (1/17, 0, 0)", "equivalent_wavevectors": 2, "frequency_cm-1": 14, "speed_km_per_s": 3.0, "lifetime_ps": 22, "percent_of_heat": 0.8}], "heat_capacity_weighted_anharmonic_linewidth_percent_of_frequency": 7.2, "that_linewidth_without_four_phonon_scattering_percent": 4.8, "cubic_forces_at_classical_thermal_displacements_percent_of_harmonic": 22, "four_phonon_percent_of_heat_carrying_phonons_scattering": 23, "tunnelling_percent_of_conductivity": 17}, "ground_state": {"method": "r²SCAN+rVV10", "program": "dft", "energy_above_hull_meV_per_atom": 63, "magnetic_order": "none"}, "notes_on_the_results": {"notes": ["The conductivity would be 34% higher without four-phonon scattering, and 1% lower in the relaxation-time approximation.", "Our own correction for the longest sound waves, which phono3py's mesh samples poorly, gives 5% of the conductivity.", "The grains' walls are taken to scatter every phonon. The conductivity in grains includes 0.27 W/(m K) of tunnelling, which was calculated again with the walls' scattering added to the modes' widths. The values by axis within one grain include tunnelling.", "Tunnelling isn't calculated again for the mean values without four-phonon scattering and with one isotope of each element, but is held at 0.27 W/(m K).", "By the fitted force constants, the lowest optical mode at Γ is 44 cm⁻¹, moving the atoms mostly along c, with 64% of its kinetic energy on Se (37% on Se2 and 26% on Se1), 19% on Ca and 18% on Ge; and the lowest mode of the waves that double the cell, at q = (0, 1/2, 0), is 28 cm⁻¹, moving the atoms mostly along c, with 55% of its kinetic energy on Se (52% on Se1) and 44% on Ge. Under 40 cm⁻¹ the fit can be off by tens of cm⁻¹, and can hide a weak instability. A mode can be low because its atoms are heavy, so these shares needn't show which atom is held most loosely.", "At 300 K its phonons are strongly damped. Heat then also shifts their frequencies, which is left out, and can change the value by a third or more.", "A separate calculation of its harmonic spectrum, by frozen waves, found no imaginary mode at its own wavevectors.", "The remaining notes are on the crystal's structure and ground state.", "Another structure of this formula, one from Alexandria in space group Pm, lies 27 meV per atom below the crystal."]}, "run_times": {"this_property": ["Drawing of randomly displaced supercells: 2 s on 4 vCPUs (Intel Xeon).", "r²SCAN+rVV10 single point, 180 runs: from 9 s (24 atoms, 24 k-points) to 76 s (40 atoms, 24 k-points) on 16 vCPUs (Intel Xeon), summing to 74 min.", "r²SCAN+rVV10 single point, 2 runs (24 atoms, 12 k-points): 39 s each on 4 vCPUs (Intel Xeon).", "r²SCAN DFPT permittivity and Born charges with their ground state (8 atoms, 120 k-points, 360-point k-mesh for the density and further k-points of its own for the field's response): 3.1 min on 16 vCPUs (Intel Xeon).", "phono3py and FourPhonon, phonon Boltzmann transport with three-phonon scattering and randomly sampled four-phonon processes, after a fit of force constants to given forces (8 atoms, 1,275 three-phonon q-points): 3.1 min on 16 vCPUs (AMD EPYC).", "Together these used 22 vCPU-hours."]}}